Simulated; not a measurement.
{"formula": "Ba2HgS5", "space_group": "Pnma", "property": "the gap and the moments in a hybrid functional", "method": {"name": "a hybrid functional, starting from the crystal as relaxed in r²SCAN+rVV10", "program": "dft", "settings": {"hybrid": "PBE0"}, "run_in": "PBE0", "as_run": ["The DFT code calculated the crystal as relaxed in r²SCAN+rVV10, with no atom moved, in PBE0, which has 25% exact exchange at every range, with the rest of exchange and correlation from PBE."], "in_general": "Bands and any moments are made self-consistent in the hybrid from the ground state's magnetic order, with atoms held and without spin–orbit coupling. The less a crystal screens, the more exact exchange it needs. In our tests against 125 nonmagnetic solids' measured gaps, HSE06 was mostly nearer where PBE0 gave under 5 eV, which averaged 0.5 too wide. PBE0 was nearer above. Beyond 6.5 eV both fell short. The DFT code gives the levels and the moments, and our own scripts find the band edges among them."}, "notes": ["The DFT code calculated the crystal as relaxed in r²SCAN+rVV10, with no atom moved, in PBE0, which has 25% exact exchange at every range, with the rest of exchange and correlation from PBE."], "structure": {"cell": {"a": 12.203, "b": 8.611, "c": 8.334}, "sites": [["Ba", "8d", 0.1878, 0.0067, 0.1431], ["Hg", "4c", 0.4915, 0.25, 0.9845], ["S", "4c", 0.1771, 0.25, 0.4448], ["S", "4c", 0.3056, 0.25, 0.9097], ["S", "4c", 0.4725, 0.25, 0.4296], ["S", "8d", 0.068, 0.5499, 0.8024]], "relaxed_in": "r²SCAN+rVV10", "starting_structure": "a measured one from the Crystallography Open Database"}, "values": {"band_gap_by_PBE0_in_eV": 3.39}, "notes_on_the_results": {"notes": ["Band gap (PBE0): 3.39 eV, direct, at a point near k = (0, 0, 0.4). r²SCAN+rVV10's own gap is 1.90 eV, and direct. Here k is in the reciprocal axes of the conventional cell."]}, "run_times": {"this_calculation": ["PBE0 single point with band energies (32 atoms, 12 k-points, bands at 7 k-points): 64 s on 32 vCPUs (AMD EPYC)."]}}